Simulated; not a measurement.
{"formula": "Zr4Pd2In5", "space_group": "P2/m", "property": "orbital make-up of the electronic states", "method": {"name": "r²SCAN, with Löwdin's projections of the states", "program": "our DFT code", "known_error": "In our tests on 61 crystals, our DFT code and VASP agreed within 0.05 eV on a centre and 1 point on a share nine times in ten, but another choice of orbitals often changes a share by 10 to 60% of itself, and typically moves a centre by 0.1 eV, or by 0.3 for an early metal's d and 0.7 for a metal's p."}, "notes": ["Our DFT code projects the states on free atoms' orbitals, made orthogonal by Löwdin's method, and our own script averages over energy, so counts and shares are approximate.", "A shell's centre is the mean energy of the middle 80% of its filled states, over all its element's atoms, and its marks are the means around their 10% and 90% points. Its count includes its share of the bonds, so a formally empty shell has one too.", "Energies are from the Fermi level, and states are counted down to −12 eV, or −17 for Zr 4d, In 5s and In 5p. A shell may have gaps between its marks, so its centre is a mean and needn't be a level. Weight in a distant band can pull a mark far out, and the centre too.", "Densities of states are of both spins, and are converged to about 5%, except beside narrow peaks and in dips. Those at the Fermi level are averaged over about 0.1 eV, so beside a steep edge they take in its tail.", "The rest of the states lies in shells that aren't named, such as most elements' outer s, or in no orbital, as between the atoms. Most metals' empty p shells aren't projected on, so their neighbours' counts and shares take in part of that weight.", "These states are calculated without spin–orbit coupling, which would split In 5p."], "caution": "The crystal's structure or ground state is in some doubt; see the notes after the results.", "structure": {"cell": {"a": 7.547, "b": 3.223, "c": 9.572, "beta": 94.53}, "sites": [["Zr", "2m", 0.2618, 0, 0.5583], ["Zr", "2m", 0.3253, 0, 0.1305], ["Pd", "2n", 0.4305, 0.5, 0.3627], ["In", "1b", 0, 0.5, 0], ["In", "2n", 0.0489, 0.5, 0.3171], ["In", "2n", 0.3248, 0.5, 0.847]], "relaxed_in": "r²SCAN", "starting_structure": "a calculated one from the Alexandria database"}, "values": {"filled_shells": {"Zr 4d": {"electrons_per_atom": 3.0, "centre_eV": -1.98, "lower_mark_eV": -5.1, "upper_mark_eV": -0.3}, "Pd 4d": {"electrons_per_atom": 9.2, "centre_eV": -3.79, "lower_mark_eV": -4.8, "upper_mark_eV": -2.4}, "In 5s": {"electrons_per_atom": 1.1, "centre_eV": -5.89, "lower_mark_eV": -8.4, "upper_mark_eV": -2.4}, "In 5p": {"electrons_per_atom": 2.2, "centre_eV": -2.84, "lower_mark_eV": -6.7, "upper_mark_eV": -0.7}}, "states_at_the_fermi_level_per_eV_per_atom": 0.47, "mean_states_per_eV_per_atom_in_ranges_from_the_fermi_level": {"−1.5 to 0 eV": 0.66, "−0.3 to 0 eV": 0.59, "0 to 0.3 eV": 0.51, "0 to 1.5 eV": 0.52}, "shares_at_the_fermi_level_percent": {"Zr 4d": 62, "In 5p": 21, "Pd 4d": 8, "In 5s": 3, "the rest": 7}, "states_at_the_fermi_level_per_eV_per_atom_of_its_element": {"Zr 4d": 0.8, "Pd 4d": 0.2, "In 5s": 0.029, "In 5p": 0.21}}, "ground_state": {"method": "r²SCAN", "program": "our DFT code", "energy_above_hull_meV_per_atom": 52, "magnetic_order": "antiferromagnetic"}, "notes_on_the_results": {"notes": ["Within 1.5 eV of the Fermi level the density of states, per eV and atom and averaged over about 0.1 eV, is highest (0.80) at the upper end of that range. Within 1.5 eV of the Fermi level it is lowest (0.46) at +0.80 eV.", "The remaining notes are on the crystal's structure and ground state.", "DFT often gives a metal weak moments that the real one lacks, so this one's may not be real."]}, "run_times": {"this_property": ["Our DFT code, r²SCAN single point with density of states (22 atoms, 99 k-points, 720-point k-mesh for the density of states, spin-polarised): 37 min on 16 vCPUs (Intel Xeon)."]}}